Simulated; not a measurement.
{"formula": "C16H12N8Zn", "space_group": "C2/c", "property": "Bader charges", "method": {"name": "r²SCAN+rVV10, with Bader's analysis of the density", "program": "our DFT code", "known_error": "In our tests on over 100 crystals, our DFT code's and VASP's mean charges of an element differed by 0.01 e in the median, and by about 0.3 e at most, in perchlorates, where our DFT code's match a calculation with all the electrons."}, "notes": ["Sites are numbered by element in the order of the structure's list, and are given only where an element's atoms differ by 0.05 e or more.", "A Bader charge is not an oxidation state: in a salt it's usually smaller, and in an alloy it also counts how the atoms share the space.", "Our own script averages the atoms' charges, and gives any maximum of the density on a bond between two like atoms of a non-metal or metalloid to those atoms.", "The remaining notes are on the crystal's structure and ground state.", "The gap in r²SCAN+rVV10 is typically 20 to 30% too narrow, by our tests."], "caution": "The crystal's structure or ground state is in some doubt; see the notes after the results.", "structure": {"cell": {"a": 15.065, "b": 9.754, "c": 12.671, "beta": 118.46}, "sites": [["Zn", "4c", 0.25, 0.25, 0], ["C", "8f", 0.0392, 0.1646, 0.9513], ["C", "8f", 0.0575, 0.1693, 0.2725], ["C", "8f", 0.109, 0.2996, 0.334], ["C", "8f", 0.1013, 0.3533, 0.4314], ["C", "8f", 0.1095, 0.1479, 0.721], ["C", "8f", 0.1463, 0.4778, 0.4798], ["C", "8f", 0.1649, 0.3742, 0.2925], ["C", "8f", 0.2076, 0.4982, 0.3457], ["N", "8f", 0.0459, 0.1054, 0.6148], ["N", "8f", 0.1173, 0.2124, 1.0188], ["N", "8f", 0.1726, 0.1749, 0.8176], ["N", "8f", 0.1975, 0.4494, 0.937], ["H", "8f", 0.0727, 0.151, 0.1977], ["H", "8f", 0.0593, 0.3, 0.4684], ["H", "8f", 0.09, 0.0829, 0.3345], ["H", "8f", 0.1403, 0.4764, 0.0541], ["H", "8f", 0.1744, 0.336, 0.2182], ["H", "8f", 0.2506, 0.4405, 0.8147]], "relaxed_in": "r²SCAN+rVV10", "starting_structure": "a measured one from the Crystallography Open Database"}, "values": {"mean_charges_e": {"Zn": 1.38, "C": 0.57, "N": -1.42, "H": 0.07}, "charges_of_unlike_sites_e": {"C1": 1.78, "C2": 0.02, "C3": -0.01, "C4": -0.03, "C5": 1.77, "C6": 0.53, "C7": -0.03, "C8": 0.53, "N1": -1.52, "N2": -1.41, "N3": -1.41, "N4": -1.34, "H1": 0.04, "H2": 0.07, "H3": 0.05, "H4": 0.08, "H5": 0.1, "H6": 0.09}, "mean_basin_volumes_Å3": {"Zn": 9.0, "C": 9.9, "N": 17.3, "H": 6.4}}, "ground_state": {"method": "r²SCAN+rVV10", "program": "our DFT code", "energy_above_hull_meV_per_atom": 239, "magnetic_order": "none"}, "notes_on_the_results": {"notes": ["The basins leave out 7% of the cell, where the density is under 0.001 electrons per bohr³.", "The remaining notes are on the crystal's structure and ground state.", "Its volume ends 5% smaller and its cell's a ends 9% shorter than in the measured structure from which it began. The calculation leaves out thermal and zero-point expansion."]}, "run_times": {"this_property": ["Our DFT code, r²SCAN+rVV10 single point with Bader charges (74 atoms, 60 k-points): 42 s on 16 vCPUs (AMD EPYC)."]}}